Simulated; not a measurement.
{"step": "AlH(CH3)2* → AlH(CH3)* + CH3*", "covered_by": "(Cp)*, 5 in the cell, or 3.1 a nm²", "abbreviations": {"Cp": "cyclopentadienyl, C5H5"}, "face": "RuAl(100)", "about": "Part of a network of reactions for the thermal atomic layer deposition of RuAl on itself. The slab was cut from the crystal at rev-vdW-DF2's lattice (a = 2.993 Å), and is 8.8 Å thick, with its lowest 57% of atoms held and Al outermost. In rev-vdW-DF2 it had the lowest surface energy of 8 endings of 5 low-index faces that aren't polar, each in its smallest cell, at chemical potentials midway between those of the film's equilibria with its two neighbouring solids. In rev-vdW-DF2's tests of this slab with Cl, CO and an adatom, a finer k-mesh than the energies' moved an energy of adsorption by up to 0.02 eV (0.9%), a wider cell (where the site was the same) by 0.02 eV (0.9%), and more held layers by 0.02 eV (1.2%), where the percentages are of those energies' mean size.", "method": "Plane-wave PAW DFT in our DFT code. rev-vdW-DF2 made the structures and vibrations, from starts that learned potentials proposed, and r²SCAN+rVV10, optB88-vdW and RPBE are single points on those structures. optB88-vdW is close kin to rev-vdW-DF2, so their agreement shows little. RPBE has no dispersion, so it binds large fragments too weakly, to the slab and to each other. A star marks what is adsorbed. Energies are electronic, with no zero-point energy unless they say so. PET-MAD ran with D3 dispersion. The slab is Al72Ru54, with its lowest 72 atoms held, in a cell of 1.61 nm² by 27.5 Å, with a dipole correction. Its k-mesh is 2×2 shifted for structures and 3×3 for energies, which are extrapolated from a Gaussian smearing of 0.2 eV. Each energy had a search for lower electronic states. rev-vdW-DF2's also tested for a magnet, and the other methods have spin only where it found one. In a bond or a structure the slab's atoms are marked (s) and the layer's (l), and z is from the slab's highest atom under the layer alone. Atoms count as bonded within 1.22 times the sum of their covalent radii plus 0.1 Å, and hollows of different stacking aren't told apart. Wavenumbers are with the slab held still, so by the reduced mass the stretch of a bond to one of its atoms is too low, by up to about half where that atom is much the lighter. The layer is held still too, so the stretch of a heavy atom's bond to one of its light atoms can be several times too low. The layer's copies are spectators, and whatever the equation names is added to them. Every structure has that same count, which stay whole on the slab but are arranged anew, and its energy is taken against the layer alone, as its own search arranged it, which needn't be the lowest way. What is added can squeeze the spectators into the rest of a small cell, which can cost more than on a wide face at this coverage. Only a metal atom that is added, bare or in a complex, may bond to spectators, and not if one of its ligands is their like. Any other bond to one counts as another species, and so as another step. Whether such a layer would form, or last at a process's temperature, isn't tested here. Each reactant and product is at its lowest found, in a cell of its own with the whole layer. But AlH(CH3)2* was sought by landing the free molecule, so a lower form may lie behind a barrier. A path may pass through such a form, and the values still count from the given one.", "the_layer_alone_in_rev-vdW-DF2": {"copies_by_their_bonds": {"C to 1 Al": 3, "C to 1 Al (×2)": 2}}, "search": "The learned potential PET-MAD began 18 scans and 40 guesses with the bonds half made, tried tops in 80 further arrangements of the spectators, and refined the lowest. DFT tried 2 of its lowest paths, and a lower one may exist. Moves between sites, of the spectators too, are taken to be faster than the step.", "known_errors": ["Against 15 barriers of small molecules on Ru, Rh, Ir and NiAl, derived from measurements (three are those of functionals that match molecular beams, one of them RPBE), the mean absolute error was 0.41 eV (46% of the mean size) in rev-vdW-DF2, 0.50 (55%) in r²SCAN+rVV10, 0.35 (39%) in optB88-vdW and 0.16 (18%) in RPBE. On average rev-vdW-DF2 put the 7 from the gas 0.56 eV (77%) too low, the 5 splittings on the surface 0.29 eV (31%) too low and the 3 recombinations 0.28 eV (22%) too high. In rev-vdW-DF2, 29 differences between them of over 0.2 eV (0.87 on average) were 58% off, and 86% had the right sign. So rev-vdW-DF2 missed our pass mark (0.2 eV and 25%, with differences under 50% off and 85% right in sign). RPBE met it. Trends between faces are barely tested. No measured case had a halogen, a precursor or a large ligand, or was on Mo or a silicide.", "In all 26 whole reactions that were checked against tabulated enthalpies (of metal halides, carbonyls and RuO₄), all four methods put the way from the gaseous precursor to the film too far uphill, by a mean 1.6 to 1.9 eV a molecule (47% to 57% of the mean size). Their spread doesn't show this error, and how it's shared among the steps is unknown.", "That check is of clean faces. Among spectators only two values were checked, water's binding among O on Ru and CO's barrier to burning among O on Rh (with 0.44 of a layer, against the measured 0.5), and the mean absolute error was 0.18 eV (20% of the mean size) in rev-vdW-DF2, 0.33 (37%) in r²SCAN+rVV10, 0.18 (21%) in optB88-vdW and 0.27 (30%) in RPBE. These are too few for a pass.", "A lower arrangement may exist. A fragment that is no step's reactant has seldom had such a start.", "Of 161 random states and tops on covered faces, a search twice as long from another seed found one lower by over 0.1 eV for 29 (18%), by 1.12 eV at most, and only a higher one for 25. It found one for 1 of the 2 that had none.", "In 14 random cases with no spin in the narrower cells, VASP's r²SCAN+rVV10 gave the saddles' heights over their two ends within 0.008 eV of this program's on average (1.0% of their mean size), and 0.04 eV at worst."], "outcome": "On the lowest proposed path DFT found no saddle, and its products relaxed straight back to the reactants. The path may rise further, so the barrier is a lower bound for it. The top is no stationary point: DFT relaxed it with its reacting coordinates held where PET-MAD's path was highest, and with springs on any other bond within the adsorbate that was about to part.", "top_above_the_reactants_eV": {"covered": {"r²SCAN+rVV10": 0.47, "optB88-vdW": 0.63, "RPBE": 0.95}, "clean": {"rev-vdW-DF2": 0.67, "r²SCAN+rVV10": 0.81, "RPBE": 0.69}}, "top_above_the_free_molecule_eV": {"covered": {"r²SCAN+rVV10": -0.68, "optB88-vdW": -0.52, "RPBE": 0.84, "signs": "differ, but only by RPBE's"}, "clean": {"rev-vdW-DF2": -1.32, "r²SCAN+rVV10": -1.43, "optB88-vdW": -1.32, "RPBE": -0.59}}, "top_above_the_products_eV": {"covered": {"r²SCAN+rVV10": 0.67, "optB88-vdW": 0.6, "RPBE": 0.59}, "clean": {"rev-vdW-DF2": 0.17, "r²SCAN+rVV10": 0.09, "optB88-vdW": 0.21, "RPBE": 0.34}}, "reaction_energy_eV": {"covered": {"rev-vdW-DF2": -0.1, "r²SCAN+rVV10": -0.2, "optB88-vdW": 0.03, "RPBE": 0.36, "range": "0.56 eV, 325% of their mean size (0.23 eV without RPBE)", "signs": "differ, but only by RPBE's"}, "clean": {"rev-vdW-DF2": 0.5, "r²SCAN+rVV10": 0.72, "RPBE": 0.34}}, "rates": {"about": "By transition-state theory, at kT/h over the highest in free energy of the top and the two sides, with no tunnelling, diffusion or count of equivalent paths. Where two fragments meet, a constant is per site, and is to be multiplied by both coverages. The adsorbate's atoms vibrate harmonically on a rigid slab, with imaginary modes and those under 50 cm⁻¹ raised to that, which understates the entropy of what is loosely bound. They leave out the layer's own vibrations and the entropy of its arrangements.", "°C": [200, 300, 400], "forward": {"rev-vdW-DF2_zero_point_change_to_the_top_eV": 0.04, "rev-vdW-DF2_prefactor_over_the_top_at_300_°C_per_s": "2.1e+11", "log10_rate_constant_per_s": {"rev-vdW-DF2": [5.1, 6.1, 6.9], "r²SCAN+rVV10": [5.9, 6.8, 7.5], "optB88-vdW": [4.2, 5.4, 6.3], "RPBE": [0.8, 2.6, 3.9], "range": [5.1, 4.2, 3.6], "range_without_RPBE": [1.7, 1.4, 1.2]}}, "backward": {"rev-vdW-DF2_zero_point_change_to_the_top_eV": 0.0, "rev-vdW-DF2_prefactor_over_the_top_at_300_°C_per_s": "4.3e+12", "log10_rate_constant_per_s": {"rev-vdW-DF2": [5.6, 6.9, 7.7], "r²SCAN+rVV10": [5.4, 6.7, 7.6], "optB88-vdW": [6.2, 7.4, 8.2], "RPBE": [6.3, 7.4, 8.2], "range": [0.9, 0.7, 0.6], "range_without_RPBE": [0.8, 0.7, 0.6]}}, "from_the_gas": {"about": "Of an ideal gas that is trapped at every collision, and then either leaves or takes this step, on 15 sites a nm². It assumes a free way to where the path begins, which may be a ready hole in the layer, so the real chance may be orders of magnitude lower.", "collisions_per_site_and_s_at_10_Pa": [11000.0, 9600.0, 8900.0], "log10_chance_per_collision_if_the_way_in_is_free": {"rev-vdW-DF2": [-3.7, -4.3, -4.7], "r²SCAN+rVV10": [-1.3, -2.3, -3.0], "optB88-vdW": [-2.9, -3.6, -4.1], "RPBE": [-17.4, -15.6, -14.3], "range": [16.1, 13.3, 11.3], "range_without_RPBE": [2.4, 2.0, 1.7]}}}, "in_rev-vdW-DF2": {"apart": {"AlH(CH3)2*": "H to 1 Al; Al to a spectator's C", "AlH(CH3)*": "Al to 4 Al and 1 Ru; C to 1 Al; H to 1 Al; Al to a spectator's C", "CH3*": "C to 1 Al"}, "along_the_path": {"before": {"eV_against_the_top_on_the_structures_mesh": -0.39, "parting_Al1–C2_Å": 2.22, "bonded": "Al to 4 Al and 1 Ru; C to 1 Al (×2); H to 1 Al; Al to a spectator's C (×2)"}, "top": {"eV_against_the_top_on_the_structures_mesh": 0.0, "parting_Al1–C2_Å": 3.78, "bonded": "Al to 4 Al and 1 Ru; C to 1 Al; H to 1 Al; Al to a spectator's C"}}, "at_the_top": {"bonds_to_the_slab_Å": {"Al1–Al(s)": [2.5, 2.69, 2.9, 3.15], "Al1–Ru(s)": [2.61], "C2–Al(s)": [2.08], "H10–Al(s)": [1.7]}, "own_bonds_Å": {"Al1–C6": 2.04, "Al1–H10": 1.68}, "bader_charge_e": -0.36, "bader_charges_e": {"Al1": 2.06, "C6": -0.75}, "work_function_eV": {"the_layer_alone": 4.07, "with_it": 4.01}, "wavenumbers_cm-1": "137 170 181 210 219 238 271 334 341 410 537 564 586 612 619 660 1151 1207 1373 1384 1398 1406 1480 1547 2873 2912 2945 2990 3000 3006", "to_the_nearest_spectators_Å": ["Al1–C(l) 2.13", "H4–H(l) 1.75", "H7–H(l) 2.04"], "structure_Å": "Al1 0.00 0.00 1.47; C2 0.05 3.75 1.98; H3 0.12 3.08 2.85; H4 0.98 4.34 1.99; H5 -0.79 4.43 2.16; C6 1.79 0.35 2.38; H7 2.71 0.78 1.93; H8 2.12 -0.57 2.89; H9 1.52 1.09 3.15; H10 -0.13 -1.67 1.45; Ru(s) -0.17 0.55 -1.08; Al(s) -0.10 2.84 0.11; Al(s) 2.08 0.50 -0.16; Al(s) -2.40 0.51 -0.07; Al(s) -0.15 -1.82 -0.25; C(l) -1.38 0.03 3.09; H(l) 0.76 6.08 1.99; H(l) 4.40 -0.16 2.58"}}, "notes": ["AlH(CH3)2* is bound differently on the clean face (Al to 4 Al and 1 Ru; C to 1 Al; H to 1 Al), so the two faces' values are of unlike states.", "Some of the clean face's values are from a cell of another width."], "doubts": ["The barrier to getting through the layer from the gas has no estimate here, and may be what limits this step.", "Some of these results are doubtful; see the notes after them."], "notes_on_the_results": {"doubts": ["In rev-vdW-DF2 1 of 5 starts of AlH(CH3)2* didn't stay as they were. The lowest of those bonded to a spectator, or changed or pushed off one, 0.26 eV below the given state, which may be short-lived.", "Another path has a saddle in rev-vdW-DF2, at +1.15 eV from this top."]}, "run_times": ["a search for a fragment's layers with the learned potential PET-MAD (226 atoms): 6,252 s on 16 vCPUs (AMD EPYC).", "anneals by molecular dynamics, and relaxations with a learned potential, and not DFT (176 atoms): 105 s on one shared H100.", "relaxations with a learned potential, and not DFT (176 atoms): 4 s on one shared H100.", "rev-vdW-DF2 relaxation of a slab in our DFT code, 5 runs (176 atoms): 517 to 1,023 s each on 16 vCPUs (AMD EPYC, Intel Xeon).", "rev-vdW-DF2 single point on a slab in our DFT code, with a search for lower electronic states, 3 runs (176 to 186 atoms): 47 to 805 s each on 16 vCPUs (AMD EPYC, Intel Xeon).", "a search for a fragment's poses with the learned potential PET-MAD (136 atoms): 1,390 s on 16 vCPUs (Intel Xeon).", "a search for a step's saddles with the learned potential PET-MAD, 2 runs (136 to 186 atoms): 2,145 to 4,661 s each on 16 vCPUs (AMD EPYC).", "a search for a fragment's poses among spectators with the learned potential PET-MAD (186 atoms): 2,915 s on 16 vCPUs (AMD EPYC).", "rev-vdW-DF2 search for a saddle and its ends in our DFT code, with the learned potential PET-MAD choosing the steps (186 atoms): 1,288 s on 16 vCPUs (AMD EPYC).", "r²SCAN+rVV10 single point on a slab in our DFT code, with a search for lower electronic states, 2 runs (176 to 186 atoms): 374 to 951 s each on 16 vCPUs (AMD EPYC, Intel Xeon).", "optB88-vdW single point on a slab in our DFT code, with a search for lower electronic states, 2 runs (176 to 186 atoms): 116 to 126 s each on 16 vCPUs (AMD EPYC).", "RPBE single point on a slab in our DFT code, with a search for lower electronic states, 2 runs (176 to 186 atoms): 84 to 96 s each on 16 vCPUs (AMD EPYC).", "rev-vdW-DF2 force constants of an adsorbate by finite differences in our DFT code, 2 runs (186 atoms): 756 to 1,301 s each on 16 vCPUs (AMD EPYC, Intel Xeon)."]}